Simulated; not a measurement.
{"formula": "BaCrSn2Cl8", "space_group": "P-1", "property": "refractive index and optical absorption", "method": {"name": "r²SCAN+U+rVV10 by independent particles, moved to HSE06's gap, without excitons, local fields, phonons or spin–orbit coupling", "program": "dft", "known_error": "We have no test on magnets, and in our tests on 54 other crystals with direct gaps over 1.2 eV, it missed the refractive index measured below the gap by 3% on average."}, "notes": ["In a magnet one shift for all transitions is crude, and those within an ion's own shell, which colour many such crystals, are missing.", "The onsets share the error of HSE06's gap. In our tests on 44 magnetic insulators of 3d metals, HSE06 missed the measured gap, mostly an edge of absorption, by 0.7 eV on average, and was usually too wide.", "The remaining notes are on the crystal's structure and ground state.", "In our tests on five chlorides and bromides, the gap in r²SCAN with a U was up to 1.5 eV too narrow.", "r²SCAN+U+rVV10 can choose the wrong magnetic order, or give one to a crystal that really has none."], "values": {"refractive_index_at_long_wavelengths": 1.88, "electronic_permittivity": 3.53, "refractive_index_at_589_nm": 1.93, "refractive_index_at_589_nm_by_polarisation": {"at 25° from a": 1.9, "at 34° from b": 1.93, "at 21° from c": 1.95}, "birefringence_at_long_wavelengths": 0.047, "birefringence_at_589_nm": 0.05, "abbe_number": 26, "onset_of_direct_absorption_at_1_per_μm_eV": 3.89, "onset_above_band_gap_eV": 0.72, "onset_of_direct_absorption_at_10_per_μm_eV": 5.25, "direct_absorption_at_589_nm_per_μm": 0, "efficiency_of_an_ideal_solar_cell_0.5_μm_thick_by_direct_absorption_percent": 0.2}, "structure": {"cell": {"a": 6.005, "b": 6.672, "c": 8.773, "alpha": 88.85, "beta": 88.88, "gamma": 86.81}, "sites": [["Ba", "1a", 0, 0, 0], ["Cr", "1b", 0, 0, 0.5], ["Sn", "2i", 0.5287, 0.4964, 0.7258], ["Cl", "2i", 0.216, 0.8309, 0.7004], ["Cl", "2i", 0.2601, 0.8989, 0.2989], ["Cl", "2i", 0.2502, 0.3452, 0.5494], ["Cl", "2i", 0.2768, 0.3569, 0.9548]], "relaxed_in": "r²SCAN+U+rVV10 (U = 1 eV on Cr)", "starting_structure": "a calculated one from the Alexandria database"}, "ground_state": {"method": "r²SCAN+U+rVV10", "program": "dft", "energy_above_hull_meV_per_atom": 84, "magnetic_order": "antiferromagnetic"}, "notes_on_the_results": {"notes": ["Every transition is moved up by 1.46 eV, which makes the least direct gap 3.19 eV, as in HSE06. The band gap in HSE06 is 3.16 eV, and without phonons nothing is absorbed between the two.", "The transition across r²SCAN+U+rVV10's least direct gap is forbidden or nearly so: its Kane energy 2|p|²/m is under 0.01 eV. The first transition at that point whose mean Kane energy is 1 eV or more lies 2.67 eV higher.", "Direct absorption that is under 1 per μm, but can still matter in a thick piece, begins at the least direct gap of 3.19 eV.", "Some polarisation reaches 1 per μm at 3.87 eV, and at 4.76 eV all of them do, a spread of 0.89 eV. The first polarisation lies at 46° from b and the last at 31° from c, 85° apart.", "Up to 10 eV, the mean ε₂, smoothed by 0.1 eV, has peaks of 0.38 at 4.1 eV, 4.1 at 6.1 eV, 4.9 at 7.3 eV and 4.0 at 8.4 eV.", "Sunlight (AM1.5G) offers 1.2 mA/cm² above the band gap of 3.16 eV, of which a film 500 nm thick on a mirror, with no reflection at its front, absorbs 0.1. With only the radiative loss of a perfect absorber with that gap, a film's efficiency would be 0.2%."]}, "run_times": {"this_property": ["HSE06 single point with band energies (24 atoms, 12 k-points, bands at 6 k-points, spin-polarised): 36 s on 32 vCPUs (AMD EPYC).", "r²SCAN+U+rVV10 single point with independent-particle optics (24 atoms, 60 k-points, 251 bands, k·p interpolation between the k-points, spin-polarised): 97 s on 16 vCPUs (AMD EPYC).", "r²SCAN+U+rVV10 single point with independent-particle optics (24 atoms, 60 k-points, 1 k-point for the optics, 65 empty bands, spin-polarised): 55 s on 16 vCPUs (AMD EPYC).", "Together these used 60 vCPU-minutes."]}}